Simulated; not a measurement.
{"formula": "In2HfF6", "space_group": "P-3m1", "property": "surface energy and band edges", "of": {"face": "(0 0 0 1)", "termination": "In, with 3 F at 1.56 Å beneath it as cut"}, "method": {"name": "r²SCAN+rVV10 on a slab, with HSE06 for the band edges that are marked so", "program": "dft", "known_error": "In our tests on ten faces, ionisation energies were on average 0.4 eV off in HSE06 and 0.8 in r²SCAN, and up to 1.1 and 1.7 too low (MgO), and seven faces' affinities 0.3 and 0.4 eV off on average, and up to 0.9 and 1.2; the surface energy is untested."}, "notes": ["Layers, chains or molecules can stay where the learned potential left them, with forces under the limit, so the outer atoms' moves are unsure.", "The cut breaks no bond between nearest neighbours.", "The slab is bare and stoichiometric. A learned potential (PET-OMat) chose its cut and starting positions, from which r²SCAN+rVV10 relaxed it, with its middle held. A reconstruction may have been missed.", "The values leave out spin–orbit coupling."], "caution": "The crystal's structure or ground state is in some doubt; see the notes after the results.", "values": {"surface_energy_J_per_m2": 0.15, "cleavage_energy_meV_per_A2": 18.6, "ionisation_energy_eV": 4.23, "electron_affinity_eV": 3.18, "ionisation_energy_hse06_eV": 4.24, "electron_affinity_hse06_eV": 2.83, "gap_at_face_eV": 1.05, "tensile_surface_stress_averaged_over_directions_N_per_m": -0.1, "outer_atoms_move_out_from_slab_middle_A": {"In": 0.0}}, "structure": {"cell": {"a": 5.722, "c": 6.369}, "sites": [["In", "2d", "1/3", "2/3", 0.4284], ["Hf", "1a", 0, 0, 0], ["F", "6i", 0.1637, 0.8363, 0.1833]], "relaxed_in": "r²SCAN+rVV10", "starting_structure": "a calculated one, made by putting other elements into a structure from the Materials Project or the Crystallography Open Database and relaxing it with the learned potential PET-OMat", "slab": {"atoms": 27, "thickness_A": 19.1, "surface_cell": {"a": 5.72, "b": 5.72, "gamma": 120.0}}}, "ground_state": {"method": "r²SCAN+rVV10", "program": "dft", "energy_above_hull_meV_per_atom": 66, "magnetic_order": "none"}, "notes_on_the_results": {"notes": ["The remaining notes are on the crystal's structure and ground state.", "At its size, the gap in r²SCAN+rVV10 is typically 20 to 40% too narrow, by our tests, and can be under half the real one."]}, "run_times": {"this_property": ["The learned potential PET-OMat, first guess at the structure, which DFT may not use (9 atoms): 8 s on 4 vCPUs (AMD EPYC).", "The learned potential PET-OMat, screening and relaxations of candidate slabs, 3 runs (at most 128 atoms): from 36 s (1 face) to 8.6 min (13 faces) on 16 vCPUs (AMD EPYC), summing to 11 min.", "r²SCAN+rVV10 relaxation in a fixed cell (18 atoms, 9 k-points, cell with vacuum, 3 steps): 22 s on 4 vCPUs (Intel Xeon).", "r²SCAN+rVV10 relaxation in a fixed cell, 4 runs (cell with vacuum): from 6 s (27 atoms, 9 k-points, 2 steps) to 1.7 min (81 atoms, 3 k-points, 8 steps) on 16 vCPUs, summing to 3.8 min.", "r²SCAN+rVV10 single point, 6 runs: from 8 s (9 atoms, 4×4×4 k-mesh) to 31 s (27 atoms, 16 k-points, cell with vacuum) on 4 vCPUs (Intel Xeon), summing to 1.8 min.", "r²SCAN+rVV10 single point, 3 runs (cell with vacuum): from 7 s (27 atoms, 16 k-points) to 2.2 min (81 atoms, 8 k-points) on 16 vCPUs, summing to 2.8 min.", "r²SCAN+rVV10 single point with band energies, 2 runs (cell with vacuum): 20 s (27 atoms, 16 k-points, bands at 12 k-points) and 4.4 min (81 atoms, 8 k-points, bands at 22 k-points) on 16 vCPUs (Intel Xeon).", "r²SCAN+rVV10 single point with band energies, 2 runs (9 atoms, bands at 1 k-point): 8 s (4×4×4 k-mesh) and 11 s (5×5×5 k-mesh) on 4 vCPUs (Intel Xeon).", "HSE06 single point with band energies (9 atoms, 5×5×5 k-mesh, bands at 1 k-point): 17 s on 16 vCPUs (AMD EPYC).", "HSE06 single point (18 atoms, 9 k-points, cell with vacuum): 30 s on 16 vCPUs (Intel Xeon).", "Together these used 6.3 vCPU-hours.", "These runs were for 3 cuts of its faces together."]}}